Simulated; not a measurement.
{"formula": "GdAg2", "space_group": "I4/mmm", "property": "relaxed structure and ground state", "method": {"name": "LDA", "program": "dft", "in_general": "The crystal is relaxed with density functional theory in a plane-wave PAW code, using LDA, the local density approximation, with spin. DFT starts from a learned potential's guess (PET-MAD or PET-OMat) where that lies near the starting structure, and from the starting structure too where the guess goes far. A few collinear magnetic orders are tried wherever a moment survives, and the relaxation keeps the starting symmetry unless such an order lowers it. All this is at 0 K, for perfectly ordered crystals, without zero-point energy, spin–orbit coupling, a Hubbard U or long-range dispersion forces.", "caveats": ["Its PAW files were made for PBE, and in tests two programs' LDA formation energies typically differed by 0.01 eV per atom, and by 0.02 in oxides."]}, "structure": {"cell": {"a": 3.646, "c": 9.108}, "sites": [["Gd", "2a", 0, 0, 0], ["Ag", "4e", 0, 0, 0.3268]], "relaxed_in": "LDA", "starting_structure": "a measured one from the Crystallography Open Database", "before_relaxation": {"space_group": "I4/mmm", "cell": {"a": 3.743, "c": 9.352}, "sites": [["Gd", "2a", 0, 0, 0], ["Ag", "4e", 0, 0, 0.327]]}}, "values": {"volume_Å3_per_atom": 20.17, "density_g_per_cm3": 10.23, "formation_energy_eV_per_atom": -0.299, "band_gap_eV": 0.0, "magnetic_order": "antiferromagnetic", "net_spin_moment_μB_per_formula_unit": 0.0, "largest_atomic_spin_moment_μB": 6.97}, "measured": ["Measured at an unlisted temperature: a = 3.743 Å and c = 9.352 Å (Gignoux et al., Journal of Magnetism and Magnetic Materials, 1991; COD 1509804). The relaxed volume is 7.6% smaller. In the measured cell, the relaxed fractional coordinates put every atom within 0.01 Å of its measured place."], "notes_on_the_results": {"notes": ["Relaxed GdAg₂: space group I4/mmm, 3 atoms in the primitive cell, 20.17 Å³ per atom, 10.23 g/cm³", "Neighbours: Gd has 10 Ag (2 at 2.98 and 8 at 3.02 Å) and 4 Gd at 3.65 Å. Ag has 5 Ag (4 at 2.93 and 1 at 3.16 Å) and 5 Gd (1 at 2.98 and 4 at 3.02 Å).", "Formation energy: −0.299 eV per atom, from hcp Gd (space group P6_3/mmc, antiferromagnetic in LDA, unlike the real metal) and fcc Ag (space group Fm-3m).", "Magnetism: antiferromagnetic, with no net moment. Spins are opposed in all of the Gd–Gd pairs at 3.65 Å and in none at 5.16 Å. The spins form alternating (110) layers, 2.6 Å apart. The moments within atomic spheres, whose radii are about 0.4 of each atom's shortest bond and so grow with it, are Gd ±6.97 μB.", "This is the lowest state found from five collinear starts. On the structure relaxed from parallel spins, rougher runs with fewer k-points give the states these energies in meV per Gd, by the share of Gd–Gd pairs that are opposed: this order (all at 3.64 Å and half at 5.24 Å), −9.5; half at 3.64 Å and half at 5.24 Å, −5.4; half at 3.64 Å and 1/4 at 5.24 Å, −3.9; none at 3.64 Å and all at 5.24 Å, −1.5; parallel, 0. With each relaxed and with the full k-points, this state lies 7.9 meV per Gd below parallel spins.", "Band gap (LDA): none, so it is a metal. The density of states at the Fermi level, averaged over about 0.1 eV, is 0.47 per eV per atom."]}, "run_times": {"this_calculation": ["LDA single point, 7 runs (spin-polarised): from 3 s (3 atoms, 147 k-points) to 12 s (12 atoms, 128 k-points, light settings) on 4 vCPUs (AMD EPYC), summing to 47 s.", "LDA single point (6 atoms, 1,944 k-points, spin-polarised): 20 s on 16 vCPUs (Intel Xeon).", "LDA relaxation (3 atoms, 576 k-points, spin-polarised, 5 steps): 6 s on 4 vCPUs (AMD EPYC).", "LDA relaxation, 2 runs (spin-polarised): 15 s (3 atoms, 3,888 k-points, 5 steps) and 17 s (6 atoms, 1,944 k-points, 4 steps) on 16 vCPUs.", "LDA single point with band energies (6 atoms, 1,944 k-points, bands at 312 k-points, spin-polarised): 13 s on 16 vCPUs (AMD EPYC).", "Together these used 21 vCPU-minutes."]}}